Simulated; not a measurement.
{"formula": "ScAl7N8", "space_group": "Cm", "property": "a dopant's or impurity's charge states, levels and formation energy", "of": {"defect": "Pb on Sc's site"}, "series": ["Guests on Sc's site in ScAl7N8 (Cm)", "Pb on Sc's site in different crystals"], "results": {"r²SCAN": {"method": {"name": "r²SCAN supercell at one k-point, searched from several starting structures in PBEsol, corrected for its size, and set against HSE06's band edges, with the energies of the states that are stable or nearly so from a larger supercell of 128 atoms", "program": "VASP 6.6.1 for the supercells and the alignment of the band edges, and our DFT code for the host's permittivities, gap in HSE06 and competing phases, with our own scripts for the search, the relaxations and the size correction", "known_error": "As it's run here, 16 levels of single donors were 0.12 eV from measured ones on average, or 39% of their mean depth. It gave no value for 4 more, which may be the harder ones. The tests of the method as it's run here weren't blind: the calculation, and our rules for which values count, were refined after results on those cases had been seen, though nothing was fitted to them. With earlier builds and no larger supercell, a blind test missed our pass mark on 20 donors, whose depths were 0.15 eV from measured ones on average (75% of the mean depth). Formation energies were checked only for 8 interstitial 3d metals in Si, and were 0.43 eV (16%) from measured ones on average, and mostly too low.", "formation_energies": "They are VASP's, all raised by 0.05 eV, which is our DFT code's difference from it on single points at a charge of +1, each with its own elements. That is because VASP's PAW files here are lighter."}, "values": {"host_band_gap_in_HSE06_eV": 5.35, "stable_charges": [1, 0, -1], "transition_levels": [{"charges": "+1/0", "above_valence_band_eV": 3.7, "below_conduction_band_eV": 1.65}, {"charges": "0/-1", "above_valence_band_eV": 3.89, "below_conduction_band_eV": 1.45}], "formation_energy_with_fermi_level_at_valence_band_top_eV": {"+1": 0.14, "0": 3.84, "-1": 7.73, "-2": 13.62}, "formation_energy_with_fermi_level_in_mid_gap_eV": 2.81, "growth_for_these_energies": {"favours_the_defect": "most", "chemical_potentials_from_elements_at_0_K_eV": {"Pb": 0.0, "Sc": -3.33}, "in_equilibrium_with": ["the phases into which the crystal would decompose, in its place", "N₂ gas at 1000 K and 1 bar", "elemental Pb", "solid ScN from the Materials Project"]}, "unpaired_electrons": {"+1": 0, "0": 1, "-1": 0}}, "bader_charges": {"method": "Bader's partition of r²SCAN's density in our DFT code, on VASP's structures and spins, in units of e. They are usually much smaller than formal charges.", "by_the_cell's_charge": {"+1": {"guest": 1.6, "atom_that_it_replaces": 1.87, "nearest_neighbours": [{"element": "N", "count": 4, "mean_charge": -2.1, "in_the_perfect_crystal": -2.34}]}, "0": {"guest": 1.23, "atom_that_it_replaces": 1.87, "nearest_neighbours": [{"element": "N", "count": 4, "mean_charge": -2.19, "in_the_perfect_crystal": -2.34}]}, "−1": {"guest": 0.92, "atom_that_it_replaces": 1.87, "nearest_neighbours": [{"element": "N", "count": 4, "mean_charge": -2.3, "in_the_perfect_crystal": -2.34}]}}}, "second_code": {"method": "Our DFT code repeated the stable states in r²SCAN as single points on VASP's structures and spins, with its own PAW files and its own energies of the elements. It then searched each for a lower electronic state, with the spin free and the atoms held. The structures, the band edges, any change in a larger supercell and any hydrogen-like estimate are taken from the first calculation, so those aren't checked.", "levels_above_valence_band": {"(+1/0)": {"VASP_eV": 3.7, "dft_eV": 3.7, "difference_as_percent_of_the_gap": 0.0}, "(0/−1)": {"VASP_eV": 3.89, "dft_eV": 3.88, "difference_as_percent_of_the_gap": -0.2}}, "formation_energy_from_the_elements_in_mid_gap": {"VASP_eV": 6.09, "dft_eV": 6.14, "difference_as_percent": 0.9}, "search_by_charge": {"+1": "It found no state more than 0.05 eV lower.", "0": "It found no state more than 0.05 eV lower.", "−1": "It found no state more than 0.05 eV lower."}}, "g0w0": {"method": "Our DFT code ran G₀W₀ from r²SCAN, without spin–orbit coupling, on the host's own cell, with a k-mesh of 3×3×3, and on the defect's closed shells, with the supercell's 64 sites and one k-point. A closed shell's quasiparticle gives the level with the atoms held, and our own code corrects that for the cell's size, taking its charge as a point. VASP's energy of the relaxation that follows is added where an electron leaves, and subtracted where one arrives. A level that takes several electrons at once is the mean of its steps. These levels weren't converged in the cell's size or checked against measurements, and a d or f level can depend strongly on the functional from which G₀W₀ starts.", "host's_gap_eV": 5.98, "levels": {"(+1/0)": {"r²SCAN's_level_as_percent_of_HSE06's_gap": 69, "G₀W₀'s_level_above_its_valence_band_eV": 3.97, "as_percent_of_its_gap": 66, "steps": [{"from_charge": 1, "to_charge": 0, "G₀W₀'s_level_with_the_atoms_held_eV": 4.76, "r²SCAN's_relaxation_energy_eV": 0.8, "change_in_a_larger_supercell_eV": 0.01}]}, "(0/−1)": {"r²SCAN's_level_as_percent_of_HSE06's_gap": 73, "G₀W₀'s_level_above_its_valence_band_eV": 4.05, "as_percent_of_its_gap": 68, "steps": [{"from_charge": -1, "to_charge": 0, "G₀W₀'s_level_with_the_atoms_held_eV": 3.12, "r²SCAN's_relaxation_energy_eV": 0.88, "change_in_a_larger_supercell_eV": 0.05}]}}}}, "HSE06": {"method": {"name": "HSE06 supercell at one k-point, with the atoms relaxed from where r²SCAN left them after a search in PBEsol, and corrected for its size, with r²SCAN's changes of energy in a larger supercell of 128 atoms", "program": "Our DFT code, after the semilocal runs in VASP 6.6.1, with our own scripts for the search, the relaxations and the size correction", "known_error": "As it's run here, 19 levels of single donors were 0.10 eV from measured ones on average, or 32% of their mean depth. It gave no value for 1 more, which may be the harder ones. The tests of the method as it's run here weren't blind: the calculation, and our rules for which values count, were refined after results on those cases had been seen, though nothing was fitted to them. With an earlier build of VASP, no larger supercell and the atoms held, a blind test missed our pass mark on 20 donors, whose depths were 0.13 eV from measured ones on average (59% of the mean depth)."}, "values": {"host_band_gap_eV": 5.35, "stable_charges": [1, 0, -1], "transition_levels": [{"charges": "+1/0", "above_valence_band_eV": 3.77, "below_conduction_band_eV": 1.58}, {"charges": "0/-1", "above_valence_band_eV": 3.8, "below_conduction_band_eV": 1.55}], "capture_of_a_carrier": {"charge_before": 0, "captures": "hole", "zero_phonon_line_eV": 3.77, "relaxation_energy_eV": 0.93, "mean_phonon_energy_meV": 73, "huang_rhys_factor": 12.8, "classical_barrier_to_nonradiative_capture_eV": 2.15, "emission_peak_if_radiative_eV": 2.83, "emission_width_at_300_K_eV": 0.65}}}, "DD-RSH-CAM": {"method": {"name": "DD-RSH-CAM supercell at one k-point, with the atoms relaxed from where r²SCAN left them after a search in PBEsol, and corrected for its size, with r²SCAN's changes of energy in a larger supercell of 128 atoms", "program": "Our DFT code, after the semilocal runs in VASP 6.6.1, with our own scripts for the search, the relaxations and the size correction", "known_error": "As it's run here, 20 levels of single donors were 0.15 eV from measured ones on average, or 50% of their mean depth, and mostly too deep. The tests of the method as it's run here weren't blind: the calculation, and our rules for which values count, were refined after results on those cases had been seen, though nothing was fitted to them. With an earlier build of VASP, no larger supercell and the atoms held, a blind test missed our pass mark on 17 donors, whose depths were 0.19 eV from measured ones on average (79% of the mean depth)."}, "values": {"host_band_gap_eV": 6.0, "stable_charges": [1, 0, -1], "transition_levels": [{"charges": "+1/0", "above_valence_band_eV": 4.36, "below_conduction_band_eV": 1.64}, {"charges": "0/-1", "above_valence_band_eV": 4.41, "below_conduction_band_eV": 1.59}], "capture_of_a_carrier": {"charge_before": 0, "captures": "hole", "zero_phonon_line_eV": 4.36, "relaxation_energy_eV": 0.95, "mean_phonon_energy_meV": 74, "huang_rhys_factor": 12.9, "classical_barrier_to_nonradiative_capture_eV": 3.05, "emission_peak_if_radiative_eV": 3.41, "emission_width_at_300_K_eV": 0.66}}}}, "formation_energy_from_the_elements_in_mid_gap": {"about": "The guest comes from its element at 0 K, and any atom that it replaces returns to its own, so no compound limits their chemical potentials. The Fermi level is in the middle of HSE06's gap, and each method has its own lowest charge there. The elements have r²SCAN's structures and magnetic orders in each method, but for weak moments and moves worth under 0.05 eV, and any change that r²SCAN found in a larger supercell is added in each. Unless it's noted otherwise, the r²SCAN and rev-vdW-DF2 values are VASP's, shifted by our DFT code's difference from it on single points in r²SCAN. The HSE06 value comes from the same code and supercells as its levels, with no dispersion forces. The rev-vdW-DF2 value comes from single points in VASP on r²SCAN's structures and spins, at each charge within 0.5 eV of the lowest in r²SCAN. HSE06's and rev-vdW-DF2's formation energies haven't been checked against measurements. HSE06's value rests on elemental Sc, and a hybrid is poorly suited to a metal with partly filled d bands.", "r²SCAN": {"program": "VASP, shifted towards our DFT code", "charge": 1, "energy_eV": 6.14}, "HSE06": {"program": "our DFT code", "charge": 1, "energy_eV": 6.29, "by_charge_with_fermi_level_at_valence_band_top_eV": {"+1": 3.62, "0": 7.39, "−1": 11.18}}, "rev-vdW-DF2": {"program": "VASP, shifted towards our DFT code", "charge": 1, "energy_eV": 6.12}, "agreement": {"on_the_sign": "they agree", "spread_eV": 0.17, "spread_as_percent_of_the_mean_size": 3}}, "explaining_quantities": {"about": "These are for the first supercell, and the charges that came out stable, except those whose energy is only an estimate. Each functional relaxes from the last one's structure, and stops once it's predicted to gain under 8 meV more (16 in r²SCAN, after its first step), so distances may be a few hundredths of an Å off its own minimum, or still the last one's. One k-point can split bonds that should be equal, by as much as 6% for a soft centre in a narrow gap, and so a splitting of that size doesn't show a real distortion. A guest's move off its site may be false too. Orbitals are Kohn–Sham ones at the supercell's one k-point, which misses the band edges, and count from that functional's own valence-band top with no correction for the cell's charge, so they aren't transition levels. The nearest atoms needn't all be bonded.", "host_band_edges_on_r²SCAN's_structure_with_the_mean_potentials_aligned": {"r²SCAN": {"valence_band_top_eV": 0.0, "conduction_band_bottom_eV": 4.67}, "HSE06": {"valence_band_top_eV": -0.62, "conduction_band_bottom_eV": 4.72}}, "host_static_permittivity_in_r²SCAN_principal_values": [8.4, 8.5, 10.1], "r²SCAN": {"moments_and_shares": "within VASP's atomic spheres", "nearest_atoms_of_the_replaced_atom_Å": {"N": [2.03, 2.03, 2.04, 2.07]}, "by_charge": {"+1": {"nearest_atoms_Å": {"N": [2.1, 2.1, 2.1, 2.14]}, "guest_off_its_site_Å": 0.05, "largest_move_of_a_host_atom_Å": 0.11, "the_cell's_moment_μB": 0, "highest_filled_orbital": {"eV": -0.08, "percent_on_the_guest": 0}, "lowest_empty_orbital": {"eV": 3.66, "percent_on_the_guest": 28}}, "0": {"nearest_atoms_Å": {"N": [2.18, 2.18, 2.2, 2.28]}, "guest_off_its_site_Å": 0.1, "largest_move_of_a_host_atom_Å": 0.29, "the_cell's_moment_μB": 1, "moment_on_the_guest_μB": 0.15, "highest_filled_orbital": {"eV": 2.95, "percent_on_the_guest": 27}, "lowest_empty_orbital": {"eV": 3.74, "percent_on_the_guest": 27}}, "-1": {"nearest_atoms_Å": {"N": [2.22, 2.22, 2.24, 2.58]}, "guest_off_its_site_Å": 0.19, "largest_move_of_a_host_atom_Å": 0.69, "the_cell's_moment_μB": 0, "highest_filled_orbital": {"eV": 2.54, "percent_on_the_guest": 27}, "lowest_empty_orbital": {"eV": 5.2, "percent_on_the_guest": 12}}}}, "HSE06": {"moments_and_shares": "Hirshfeld's and Voronoi's, in our DFT code", "nearest_atoms_of_the_replaced_atom_Å": {"N": [2.02, 2.02, 2.03, 2.07]}, "by_charge": {"+1": {"nearest_atoms_Å": {"N": [2.08, 2.08, 2.09, 2.12]}, "guest_off_its_site_Å": 0.04, "largest_move_of_a_host_atom_Å": 0.09, "the_cell's_moment_μB": 0, "highest_filled_orbital": {"eV": -0.11, "percent_on_the_guest": 0}, "lowest_empty_orbital": {"eV": 4.71, "percent_on_the_guest": 24}}, "0": {"nearest_atoms_Å": {"N": [2.19, 2.19, 2.21, 2.27]}, "guest_off_its_site_Å": 0.12, "largest_move_of_a_host_atom_Å": 0.32, "the_cell's_moment_μB": 1, "moment_on_the_guest_μB": 0.2, "highest_filled_orbital": {"eV": 3.15, "percent_on_the_guest": 24}, "lowest_empty_orbital": {"eV": 4.55, "percent_on_the_guest": 23}}, "-1": {"nearest_atoms_Å": {"N": [2.23, 2.23, 2.24, 2.6]}, "guest_off_its_site_Å": 0.2, "largest_move_of_a_host_atom_Å": 0.73, "the_cell's_moment_μB": 0, "highest_filled_orbital": {"eV": 2.63, "percent_on_the_guest": 23}, "lowest_empty_orbital": {"eV": 5.9, "percent_on_the_guest": 14}}}}, "DD-RSH-CAM": {"moments_and_shares": "Hirshfeld's and Voronoi's, in our DFT code", "nearest_atoms_of_the_replaced_atom_Å": {"N": [2.02, 2.02, 2.03, 2.07]}, "by_charge": {"+1": {"nearest_atoms_Å": {"N": [2.09, 2.09, 2.09, 2.12]}, "guest_off_its_site_Å": 0.05, "largest_move_of_a_host_atom_Å": 0.1, "the_cell's_moment_μB": 0, "highest_filled_orbital": {"eV": -0.13, "percent_on_the_guest": 0}, "lowest_empty_orbital": {"eV": 5.66, "percent_on_the_guest": 24}}, "0": {"nearest_atoms_Å": {"N": [2.19, 2.19, 2.2, 2.27]}, "guest_off_its_site_Å": 0.12, "largest_move_of_a_host_atom_Å": 0.31, "the_cell's_moment_μB": 1, "moment_on_the_guest_μB": 0.18, "highest_filled_orbital": {"eV": 3.32, "percent_on_the_guest": 26}, "lowest_empty_orbital": {"eV": 5.59, "percent_on_the_guest": 22}}, "-1": {"nearest_atoms_Å": {"N": [2.22, 2.22, 2.23, 2.62]}, "guest_off_its_site_Å": 0.18, "largest_move_of_a_host_atom_Å": 0.73, "the_cell's_moment_μB": 0, "highest_filled_orbital": {"eV": 2.8, "percent_on_the_guest": 24}, "lowest_empty_orbital": {"eV": 6.73, "percent_on_the_guest": 12}}}}}, "structure": {"host": {"relaxed_in": "r²SCAN", "relaxed_by": "our DFT code", "cell": {"a": 10.037, "b": 6.322, "c": 7.426, "beta": 132.42}, "sites": [["Sc", "2a", 0, 0, 0], ["Al", "2a", 0.0914, 0, 0.6677], ["Al", "2a", 0.5068, 0, 0.0055], ["Al", "2a", 0.5827, 0, 0.6645], ["Al", "4b", 0.2545, 0.253, 0.5017], ["Al", "4b", 0.3413, 0.2476, 0.1728], ["N", "2a", 0.2063, 0, 1.0004], ["N", "2a", 0.2828, 0, 0.6684], ["N", "2a", 0.7005, 0, 0.0034], ["N", "2a", 0.7621, 0, 0.6476], ["N", "4b", 0.0329, 0.2643, 0.1804], ["N", "4b", 0.4455, 0.2523, 0.5034]], "starting_structure": "an ordered model of a disordered alloy, made by putting other elements into a structure from the Materials Project or the Crystallography Open Database and relaxing it with the learned potential PET-OMat"}, "defect_in_r²SCAN": {"supercell_vectors_Å": [[-5.012, 6.322, 5.48], [5.012, 6.322, -5.48], [-5.026, 6.322, -5.484]], "the_16_nearest_atoms_from_the_guest_by_charge_Å": {"+1": [["N", -0.7, 0.0, -1.98], ["N", -0.65, 1.72, 1.03], ["N", -0.65, -1.72, 1.03], ["N", 2.14, 0.0, 0.02], ["N", -3.07, 0.0, 0.03], ["Al", -2.55, -1.6, 0.97], ["Al", -2.55, 1.6, 0.97], ["Al", 2.55, 1.6, 0.98], ["Al", 2.55, -1.6, 0.98], ["Al", 2.58, 0.0, -1.85], ["Al", -0.01, -1.59, -2.74], ["Al", -0.01, 1.59, -2.74], ["Al", -2.61, 0.0, -1.83], ["Al", 0.0, -3.19, 0.03], ["Al", 0.0, 3.19, 0.03], ["Al", 0.0, -1.6, 2.8]], "0": [["N", -0.73, 1.75, 1.08], ["N", -0.73, -1.75, 1.08], ["N", -0.8, 0.0, -2.04], ["N", 2.28, 0.0, 0.04], ["Al", 2.55, 0.0, -1.82], ["Al", -0.06, 1.57, -2.72], ["Al", -0.06, -1.57, -2.72], ["Al", 2.53, 1.59, 1.0], ["Al", 2.53, -1.59, 1.0], ["N", -3.16, 0.0, 0.05], ["Al", -0.06, 3.17, 0.07], ["Al", -0.06, -3.17, 0.06], ["Al", -2.6, 1.59, 0.98], ["Al", -2.6, -1.59, 0.98], ["Al", -2.66, 0.0, -1.82], ["Al", -0.05, 1.6, 2.8]], "-1": [["N", -0.88, 1.74, 1.07], ["N", -0.88, -1.74, 1.07], ["N", -0.95, 0.0, -2.03], ["N", 2.58, 0.0, 0.01], ["Al", 2.48, -1.59, 0.98], ["Al", 2.48, 1.59, 0.98], ["Al", 2.5, 0.0, -1.85], ["Al", -0.18, -1.55, -2.72], ["Al", -0.18, 1.55, -2.72], ["Al", -0.18, -3.13, 0.06], ["Al", -0.18, 3.14, 0.06], ["Al", -0.17, -1.6, 2.76], ["Al", -0.17, 1.6, 2.76], ["Al", -2.73, -1.57, 0.97], ["Al", -2.73, 1.57, 0.96], ["Al", -2.79, 0.0, -1.81]]}}}, "notes": {"on all the methods": ["Charges from +1 to −3 were calculated, in a supercell of 64 atoms whose images lie 9.8 Å apart. There, at one mean-value k-point, away from Γ, VASP relaxed 41 defect structures with PBEsol, and then, with r²SCAN, the best at each charge that the defect held. A relaxation stops, often at its first step in the second functional, once it is predicted to gain under 4 meV more in the first or 8 meV in the second (16 after its first step), and that gain is counted. One that runs out of steps may have up to 50 meV left. The size correction (after Kumagai and Oba) uses a static permittivity of 8.4 to 10.1 by axis. Of the structures in PBEsol, 12 began from random distortions, at charges of +1, 0 and −1. Where PBEsol left other forms near the best there, the lowest few were relaxed in r²SCAN too. Last, three in PBEsol began from the best structure of a nearby charge. That stage found no clearly lower state that is counted.", "Spin–orbit coupling is left out, and could move a level in the 6p shell of Pb by half an eV or more, though hardly one in its 6s shell.", "Only the nearest neighbours are listed, so longer bonds may be left out.", "Every value leaves out spin–orbit coupling, which in r²SCAN hardly changes the host's gap.", "The host was relaxed with its symmetry kept. On a coarser k-mesh that both codes took, VASP's gap with the supercell's PAW files differs from our DFT code's in HSE06 by −0.011 eV (−0.2%), and in DD-RSH-CAM by −0.051 eV (−0.8%). The conduction-band bottom is set by our DFT code's gap, so depths below it from VASP's cells would change by as much against VASP's own.", "DD-RSH-CAM's share of exact exchange comes from the electronic permittivity in r²SCAN, and wasn't made self-consistent. Fitted to the screening in the random-phase approximation on r²SCAN's bands, its inverse range is 1.42 Å⁻¹.", "The search can still miss a lower structure. In 91 settled defects of a random sample, twelve further random starting structures at each charge that they held lowered the least energy at some Fermi level by over 0.1 eV in 11, in r²SCAN's first supercell. The median of those falls was 0.4 eV (17% of the gap), and the largest 1.9 eV. Counting unstable charges too, 27 of 424 states fell by over 0.1 eV. This record's values include no such further random structures.", "To scale any error here, 0.1 eV is 1.9% of this crystal's gap in HSE06. The tests and other runs of ours that the methods' notes cite mostly used earlier builds of the programs."], "on r²SCAN": ["Aligned by the mean electrostatic potential, HSE06's valence-band top lies 0.62 eV below r²SCAN's, and its conduction-band bottom 0.05 eV above r²SCAN's, whose gap is 4.67 eV with the supercell's settings. Unless it is said below, a deep level stays put while those edges move, so its depth changes by that edge's shift.", "With r²SCAN, VASP also relaxed the states that are stable or nearly so in a larger supercell, of 128 atoms whose images lie 11.9 Å apart, and corrected them likewise. That changed their energies by −0.04 eV at +1, −0.04 eV at 0 and +0.01 eV at −1. The results include those changes, while the structures and the relaxation that follows a capture are the first cell's. Any other charge takes the change of the nearest one that was repeated. Counting from the valence-band top, the first cell alone gave (+1/0) at 3.69 eV; (0/−1) at 3.85 eV.", "At a charge of +1, it has 4 N at 2.10 to 2.14 Å, where Sc had 4 N at 2.02 to 2.07 Å. At a charge of 0, with one unpaired electron and 88% of the atoms' spin on four N and one Pb, it has 4 N at 2.18 to 2.28 Å, where Sc had 4 N at 2.02 to 2.07 Å. At a charge of −1, it has 4 N at 2.22 to 2.58 Å, where Sc had 4 N at 2.02 to 2.07 Å.", "These energies put the crystal 84 meV per atom above its competing phases of other formulas, so it is taken as level with them, which narrows the chemical potentials' range or fixes them.", "At a charge of 0 the defect can capture a hole from the valence-band top, which frees 3.70 eV. Of that relaxation, 0.23 eV is the correction for the cell's size, mostly for the ions' polarisation beyond it. The motion and its forces are only those within the cell. By the forces that set off that motion, the phonons' mean energy is 75 meV, and so the Huang–Rhys factor is 10. That makes the band 0.56 eV wide at half its height in the cold, and 0.59 eV at 300 K. The two states' parabolas cross 2.8 eV up, which is the classical barrier to capture without light. Any error in HSE06's gap passes into these energies. Stiff modes rule the phonons' mean energy, so the Huang–Rhys factor is a lower bound. The hole is taken from its band's edge, though by this method it first traps itself in this crystal, by 0.40 eV, which would lower the zero-phonon line by as much. In our tests of an earlier version of this method in GaN, emission peaks were 0.15 to 0.9 eV too low, or 4 to 26% of its gap.", "With the Fermi level at the valence-band top, the formation energy is 19.53 eV at a charge of −3. By these runs that charge is never stable, and in a larger cell the defect may not keep it.", "N₂ is taken as no richer than at 1000 K and 1 bar, and all else is at 0 K. No growth is in equilibrium with so unstable a crystal. ", "The charge 0 is stable by only 0.10 eV, which is within this method's error, so it may not be stable at all. HSE06 often makes so wide a gap too narrow, by a few tenths of an eV or, in the widest, by over 2 eV, so levels may lie further from one edge or both than is given, and one just inside the true gap may be missed. The edges' error also passes into the formation energies of charged states, and of those with a shallow or localised carrier.", "The chemical potentials rest on energies at 0 K in r²SCAN, by our DFT code, of the elements, the host and any competing phases, each relaxed within its symmetry and searched for lower magnetic states in small cells. Those phases were picked from lists of known and predicted crystals by earlier calculations and learned potentials' estimates, so one may have been missed. Unmeasured cells that seem to be only the host with a little of the guest weren't counted."], "on HSE06": ["Our DFT code then relaxed the perfect cell and five of the defect's structures in HSE06, on the same lattice. The perfect cell's atoms moved by up to 0.01 Å, which gained 0.01 eV, and the defect's structures were given the same moves beforehand. The valence-band top and the gap of 5.35 eV are HSE06's by our DFT code for the crystal's own cell, whose atoms were relaxed likewise, but on a k-mesh and with its symmetry kept. That hardly changed the gap.", "At each structure's end our DFT code searched for a lower electronic state, with the net spin free. The atoms were held in that search, so it can miss a state that is lower only once they have moved. For the states that count it found none more than 0.03 eV lower.", "With r²SCAN, VASP also relaxed the states that are stable or nearly so in a larger supercell, of 128 atoms whose images lie 11.9 Å apart, and corrected them likewise. That changed their energies by −0.04 eV at +1, −0.04 eV at 0 and +0.01 eV at −1. HSE06 wasn't run in that cell, and its energies at those charges are given the same changes. Any other charge takes the change of the nearest one that was repeated.", "As the Fermi level rises through the gap, the defect's charge goes from +1 to 0, then −1. (+1/0) lies 3.77 eV above the valence-band top and 1.58 eV below the conduction-band bottom. (0/−1) lies 3.80 eV above the valence-band top and 1.55 eV below the conduction-band bottom.", "Counting from the valence-band top, the study from r²SCAN's energies, in the same gap, has (+1/0) at 3.70 eV; (0/−1) at 3.89 eV.", "At a charge of +1, it has 4 N at 2.08 to 2.12 Å, where Sc had 4 N at 2.02 to 2.06 Å. At a charge of 0, with one unpaired electron and 81% of the atoms' spin on four N and one Pb, it has 4 N at 2.19 to 2.27 Å, where Sc had 4 N at 2.02 to 2.06 Å. At a charge of −1, it has 4 N at 2.23 to 2.60 Å, where Sc had 4 N at 2.02 to 2.06 Å, and one N atom has moved 0.7 Å away from the defect's site.", "The defect's own relaxation in HSE06 gained 0.00 eV at +1, 0.00 eV at 0, 0.02 eV at −1, 0.02 eV at −2 and 0.01 eV at −3.", "At a charge of 0 the defect can capture a hole from the valence-band top, which frees 3.77 eV. Of that relaxation, 0.24 eV is the correction for the cell's size, mostly for the ions' polarisation beyond it. The motion and its forces are only those within the cell. By the forces that set off that motion, the phonons' mean energy is 73 meV, and so the Huang–Rhys factor is 13. That makes the band 0.61 eV wide at half its height in the cold, and 0.65 eV at 300 K. The two states' parabolas cross 2.2 eV up, which is the classical barrier to capture without light. Any error in HSE06's gap passes into these energies. Stiff modes rule the phonons' mean energy, so the Huang–Rhys factor is a lower bound. This hybrid's light, as it's calculated here, wasn't checked against measurement.", "The charge 0 is stable by only 0.01 eV, which is within this method's error, so it may not be stable at all. HSE06 often makes so wide a gap too narrow, by a few tenths of an eV or, in the widest, by over 2 eV, so levels may lie further from one edge or both than is given, and one just inside the true gap may be missed."], "on DD-RSH-CAM": ["Our DFT code then relaxed the perfect cell and six of the defect's structures in DD-RSH-CAM, on the same lattice. The perfect cell's atoms moved by up to 0.01 Å, which gained 0.01 eV, and the defect's structures were given the same moves beforehand. The valence-band top and the gap of 6.00 eV are DD-RSH-CAM's by our DFT code for the crystal's own cell, whose atoms were relaxed likewise, but on a k-mesh and with its symmetry kept. That hardly changed the gap. DD-RSH-CAM's share of exact exchange falls from 100% at short range to 22% at long range, which is the inverse of the crystal's electronic permittivity, and is half way between at 0.3 Å.", "At each structure's end our DFT code searched for a lower electronic state, with the net spin free. The atoms were held in that search, so it can miss a state that is lower only once they have moved. For the states that count it found none more than 0.03 eV lower.", "With r²SCAN, VASP also relaxed the states that are stable or nearly so in a larger supercell, of 128 atoms whose images lie 11.9 Å apart, and corrected them likewise. That changed their energies by −0.04 eV at +1, −0.04 eV at 0 and +0.01 eV at −1. DD-RSH-CAM wasn't run in that cell, and its energies at those charges are given the same changes. Any other charge takes the change of the nearest one that was repeated.", "As the Fermi level rises through the gap, the defect's charge goes from +1 to 0, then −1. (+1/0) lies 4.36 eV above the valence-band top and 1.64 eV below the conduction-band bottom. (0/−1) lies 4.41 eV above the valence-band top and 1.59 eV below the conduction-band bottom.", "Counting from the valence-band top, the study from r²SCAN's energies, in HSE06's gap of 5.3 eV, has (+1/0) at 3.70 eV; (0/−1) at 3.89 eV. That puts (+1/0) 1.65 eV and (0/−1) 1.45 eV below HSE06's conduction-band bottom.", "At a charge of +1, it has 4 N at 2.09 to 2.12 Å, where Sc had 4 N at 2.02 to 2.06 Å. At a charge of 0, with one unpaired electron and 82% of the atoms' spin on four N and one Pb, it has 4 N at 2.19 to 2.27 Å, where Sc had 4 N at 2.02 to 2.06 Å. At a charge of −1, it has 4 N at 2.22 to 2.62 Å, where Sc had 4 N at 2.02 to 2.06 Å, and one N atom has moved 0.7 Å away from the defect's site.", "The defect's own relaxation in DD-RSH-CAM gained 0.01 eV at +1, 0.00 eV at 0, 0.02 eV at −1, 0.02 eV at −2 and 0.02 eV at −3.", "At a charge of 0 the defect can capture a hole from the valence-band top, which frees 4.36 eV. The atoms then move, by 1.5 amu^½ Å in mass-weighted distance, and give 0.95 eV to phonons, so the emission peaks at 3.41 eV. Of that relaxation, 0.24 eV is the correction for the cell's size, mostly for the ions' polarisation beyond it. The motion and its forces are only those within the cell. By the forces that set off that motion, the phonons' mean energy is 74 meV, and so the Huang–Rhys factor is 13. That makes the band 0.63 eV wide at half its height in the cold, and 0.66 eV at 300 K. The two states' parabolas cross 3.0 eV up, which is the classical barrier to capture without light. Any error in DD-RSH-CAM's gap passes into these energies. Stiff modes rule the phonons' mean energy, so the Huang–Rhys factor is a lower bound. This hybrid's light, as it's calculated here, wasn't checked against measurement.", "The charge 0 is stable by only 0.02 eV, which is within this method's error, so it may not be stable at all."]}, "run_times": ["HSE06 single point, with a search for lower states, in our DFT code, 2 runs (64 atoms): 74 to 113 s each on 8 vCPUs (AMD EPYC, Intel Xeon).", "HSE06 relaxation, with a search for lower states, in our DFT code, 6 runs (64 atoms): 65 to 548 s each on 8 vCPUs (AMD EPYC, Intel Xeon).", "HSE06 band edges of the host in our DFT code (16 atoms): 15 s on 16 vCPUs (AMD EPYC).", "HSE06 relaxation of the host's own cell in our DFT code (16 atoms): 73 s on 8 vCPUs (Intel Xeon).", "HSE06 band edges of the host in our DFT code (16 atoms): 43 s on 8 vCPUs (AMD EPYC).", "DD-RSH-CAM single point, with a search for lower states, in our DFT code, 2 runs (64 atoms): 135 to 198 s each on 8 vCPUs (AMD EPYC).", "DD-RSH-CAM relaxation, with a search for lower states, in our DFT code, 7 runs (64 atoms): 95 to 988 s each on 8 vCPUs (AMD EPYC, Intel Xeon).", "DD-RSH-CAM band edges of the host in our DFT code (16 atoms): 23 s on 16 vCPUs (AMD EPYC).", "DD-RSH-CAM relaxation of the host's own cell in our DFT code (16 atoms): 127 s on 8 vCPUs (Intel Xeon).", "DD-RSH-CAM band edges of the host in our DFT code (16 atoms): 192 s on 8 vCPUs (Intel Xeon).", "HSE06 single point of a reference in our DFT code, 2 runs (1 to 2 atoms): 32 to 34 s each on 8 vCPUs (AMD EPYC).", "r²SCAN single point, with a search for lower states, in our DFT code, 4 runs (64 atoms): 20 to 102 s each on 8 vCPUs (AMD EPYC, Intel Xeon).", "r²SCAN single point of a reference in our DFT code, 2 runs (1 to 2 atoms): 3 to 8 s each on 8 vCPUs (AMD EPYC).", "G₀W₀ of the host in our DFT code (16 atoms): 19 s on 16 vCPUs (AMD EPYC).", "G₀W₀ of a doped supercell in our DFT code, 2 runs (64 atoms): 89 to 91 s each on 16 vCPUs (AMD EPYC)."]}